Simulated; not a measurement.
{"formula": "LaPt2Cu3", "space_group": "Cmmm", "property": "electric field gradients and quadrupole couplings", "method": {"name": "r²SCAN", "program": "dft", "known_error": "These runs use's own PAW data, which differ from the ground state's."}, "notes": ["The gradients are for atoms at rest. Vzz is the tensor's principal value of largest size. A coupling is the size of eQVzz/h, for the isotope's tabulated quadrupole moment Q (Stone, IAEA, INDC(NDS)-0833, 2021). A site's number counts its element's sites in the structure's order.", "Spin–orbit coupling is left out, which can move the gradients at and beside Pt. In our tests it moved some heavy elements' by next to nothing, and Bi's in Bi₂Se₃ by over half.", "At La, Cu1 and Cu2, a coarser mesh of k-points may change the gradient by up to a quarter, or by 0.04 × 10²¹ V/m² where it is small.", "We haven't compared a gradient at Pt with measurement, so the known error doesn't cover it."], "caution": "Some of these results are doubtful; see the notes after them.", "structure": {"cell": {"a": 5.553, "b": 8.772, "c": 4.068}, "sites": [["La", "2a", 0, 0, 0], ["Pt", "4f", 0.25, 0.25, 0.5], ["Cu", "2c", 0.5, 0, 0.5], ["Cu", "4i", 0, 0.3433, 0]], "relaxed_in": "r²SCAN", "starting_structure": "a guess, made by putting other elements into another crystal's structure, and relaxing or resizing it with learned potentials"}, "values": {"sites": {"La": {"Vzz_1e21_V_per_m2": 7.32, "asymmetry": 0.89, "isotope": "139La", "quadrupole_coupling_size_MHz": 36.5, "highest_NQR_line_MHz": 7.16}, "Pt": {"Vzz_1e21_V_per_m2": -30.2, "asymmetry": 0.64, "Vzz_axis": "at 35° to its shortest bond (to Cu)"}, "Cu1": {"Vzz_1e21_V_per_m2": -5.18, "asymmetry": 0.19, "isotope": "63Cu", "quadrupole_coupling_size_MHz": 27.5, "highest_NQR_line_MHz": 13.9}, "Cu2": {"Vzz_1e21_V_per_m2": -5.45, "asymmetry": 0.34, "isotope": "63Cu", "quadrupole_coupling_size_MHz": 29.0, "highest_NQR_line_MHz": 14.8}}}, "ground_state": {"method": "r²SCAN", "program": "dft", "energy_above_hull_meV_per_atom": 0, "magnetic_order": "none"}, "notes_on_the_results": {"notes": ["By Löwdin's projections in the DFT code, Pt's d orbitals hold 9.13 electrons, and dxy + dx²−y² − (dxz + dyz)/2 − dz² is +0.07, with z along the axis of Vzz. These counts move charge from anions to cations, so they compare only between sites with like neighbours, and to about 0.03 electron. A positive imbalance makes Vzz more positive, but uneven p orbitals, which aren't counted, often outweigh it.", "The gradient at Pt is what is left of large parts that cancel.", "Where the asymmetry is near 1, Vzz's sign and axis say little."]}, "run_times": {"this_property": ["r²SCAN single point with electric field gradients (6 atoms, 4,000 k-points): 1.7 min on 4 vCPUs (Intel Xeon).", "r²SCAN single point with electric field gradients on a coarser k-mesh as a check (6 atoms, 1,872 k-points): 26 s on 4 vCPUs (Intel Xeon).", "r²SCAN single point (6 atoms, 864 k-points): 31 s on 4 vCPUs (AMD EPYC).", "Together these used 11 vCPU-minutes."]}}